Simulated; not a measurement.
{"formula": "ZnSe", "space_group": "F-43m", "property": "orbital make-up of the electronic states", "method": {"name": "r²SCAN, with Löwdin's projections of the states", "program": "our DFT code", "known_error": "In our tests on 61 crystals, our DFT code and VASP agreed within 0.05 eV on a centre and 1 point on a share nine times in ten, but another choice of orbitals often changes a share by 10 to 60% of itself, and typically moves a centre by 0.1 eV, or by 0.3 for an early metal's d and 0.7 for a metal's p."}, "notes": ["Our DFT code projects the states on free atoms' orbitals, made orthogonal by Löwdin's method, and our own script averages over energy, so counts and shares are approximate.", "A shell's centre is the mean energy of the middle 80% of its filled states, over all its element's atoms, and its marks are the means around their 10% and 90% points. Its count includes its share of the bonds, so a formally empty shell has one too.", "In our tests against measurement (in arXiv:1505.05245 and arXiv:2007.11150), r²SCAN put the d states of Zn and Cd 1.6 to 3.2 eV too high.", "Energies are from the valence-band top, and states are counted down to −17 eV. A shell may have gaps between its marks, so its centre is a mean and needn't be a level. Weight in a distant band can pull a mark far out, and the centre too.", "The shares of the highest filled and the lowest empty state are means over any states that are degenerate with them. Those within 0.3 eV can differ, since a flatter band nearby can outweigh that state.", "These states are calculated without spin–orbit coupling, which would split Se 4p.", "The remaining notes are on the crystal's structure and ground state.", "The gap in r²SCAN is typically 20 to 30% too narrow, by our tests."], "caution": "Some of these results are doubtful; see the notes after them.", "structure": {"cell": {"a": 5.666}, "sites": [["Zn", "4a", 0, 0, 0], ["Se", "4c", 0.25, 0.25, 0.25]], "relaxed_in": "r²SCAN", "starting_structure": "a measured one from the Crystallography Open Database"}, "values": {"filled_shells": {"Zn 3d": {"electrons_per_atom": 10.0, "centre_eV": -6.4, "lower_mark_eV": -6.6, "upper_mark_eV": -5.9}, "Se 4p": {"electrons_per_atom": 5.2, "centre_eV": -2.48, "lower_mark_eV": -5.4, "upper_mark_eV": -0.8}}, "shares_within_0.3_eV_of_the_valence_band_top_percent": {"Se 4p": 90, "Zn 3d": 7, "the rest": 3}, "shares_within_0.3_eV_of_the_conduction_band_bottom_percent": {"Se 4p": 7, "the rest": 93}, "shares_of_the_highest_filled_state_percent": {"Se 4p": 91, "Zn 3d": 7, "the rest": 2}, "shares_of_the_lowest_empty_state_percent": {"the rest": 100}}, "ground_state": {"method": "r²SCAN", "program": "our DFT code", "energy_above_hull_meV_per_atom": 0, "magnetic_order": "none"}, "notes_on_the_results": {"notes": ["At the conduction-band bottom the band is so light that few k-points lie near it, so the shares within 0.3 eV of it may be off by 10 points.", "The rest of the states lies in shells that aren't named, such as most elements' outer s, or in no orbital, as between the atoms. At the conduction-band bottom it is so large that the named shells are a poor description. Most metals' empty p shells aren't projected on, so their neighbours' counts and shares take in part of that weight."]}, "run_times": {"this_property": ["Our DFT code, r²SCAN single point with density of states (2 atoms, 8×8×8 k-mesh, 17×17×17 k-mesh for the density of states): 4 s on 4 vCPUs (AMD EPYC)."]}}